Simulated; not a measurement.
{"formula": "BaGa2Si2O8", "space_group": "C2/c", "property": "relaxed structure and ground state", "method": {"name": "B3LYP", "program": "dft", "in_general": "The crystal is relaxed with density functional theory in a plane-wave PAW code, using B3LYP, a hybrid functional that was fitted to molecules, with a fifth of exact exchange, with spin. DFT starts from a learned potential's guess (PET-MAD or PET-OMat) where that lies near the starting structure, and from the starting structure too where the guess goes far. A few collinear magnetic orders are tried wherever a moment survives, and the relaxation keeps the starting symmetry unless such an order lowers it. All this is at 0 K, for perfectly ordered crystals, without zero-point energy, spin–orbit coupling, a Hubbard U or long-range dispersion forces. Here r²SCAN relaxes each crystal first and searches its magnetic orders. B3LYP then relaxes it again on a coarser k-mesh, and its energy is corrected to the usual mesh by the change that r²SCAN shows between the two. In HSE06, where we tested it, that leaves an error of about 2 meV per atom in an insulator, and up to 20 in a metal. Where both functionals give a crystal no moments and a gap of over 0.15 eV, and r²SCAN shows that the coarser mesh displaces its structure, that is corrected in the same way."}, "values": {"volume_Å3_per_atom": 15.19, "density_g_per_cm3": 3.88, "formation_energy_eV_per_atom": -2.785, "band_gap_eV": 6.14, "least_direct_gap_eV": 6.16, "magnetic_order": "none"}, "structure": {"cell": {"a": 13.623, "b": 13.381, "c": 8.82, "beta": 100.75}, "sites": [["Ba", "8f", 0.1846, 0.251, 0.2141], ["Ga", "8f", 0.0763, 0.1255, 0.5361], ["Ga", "8f", 0.1307, 0.434, 0.887], ["Si", "8f", 0.0764, 0.3622, 0.5222], ["Si", "8f", 0.1438, 0.0712, 0.9048], ["O", "8f", 0.0441, 0.3681, 0.9906], ["O", "8f", 0.0598, 0.1209, 0.9917], ["O", "8f", 0.1067, 0.2506, 0.4696], ["O", "8f", 0.1157, 0.4317, 0.394], ["O", "8f", 0.1323, 0.0491, 0.402], ["O", "8f", 0.1362, 0.3828, 0.6964], ["O", "8f", 0.1441, 0.117, 0.7346], ["O", "8f", 0.249, 0.1148, 0.0049]], "relaxed_in": "B3LYP", "starting_structure": "a measured one from the Crystallography Open Database", "before_relaxation": {"space_group": "C2/c", "cell": {"a": 13.468, "b": 13.212, "c": 8.726, "beta": 100.88}, "sites": [["Ba", "8f", 0.1848, 0.2497, 0.2153], ["Ga", "8f", 0.0763, 0.1245, 0.5335], ["Ga", "8f", 0.1311, 0.4343, 0.8858], ["Si", "8f", 0.0763, 0.3628, 0.5206], ["Si", "8f", 0.144, 0.0694, 0.9024], ["O", "8f", 0.0448, 0.3687, 0.9911], ["O", "8f", 0.0597, 0.1175, 0.9943], ["O", "8f", 0.1061, 0.2502, 0.4688], ["O", "8f", 0.1159, 0.4308, 0.3897], ["O", "8f", 0.1349, 0.0521, 0.398], ["O", "8f", 0.1383, 0.3838, 0.6954], ["O", "8f", 0.1434, 0.1179, 0.7317], ["O", "8f", 0.2499, 0.1159, 0.0041]]}}, "measured": ["Measured at an unlisted temperature: a = 13.468 Å, b = 13.212 Å, c = 8.726 Å and β = 100.88° (Kroll et al., Acta Crystallographica B 34, 359, 1978; COD 2106371). The relaxed volume is 3.6% larger. In the measured cell, the relaxed fractional coordinates put every atom within 0.07 Å of its measured place."], "notes_on_the_results": {"notes": ["Relaxed BaGa₂Si₂O₈: space group C2/c, 52 atoms in the primitive cell, 15.19 Å³ per atom, 3.88 g/cm³", "Neighbours: Ba has 9 O at 2.66 to 3.32 Å [1 more O at 3.59 Å]. Ga1 and Ga2 have 4 O at 1.81 to 1.85 Å [GaO₄ tetrahedron, angles 99 to 117°]. Si1 and Si2 have 4 O at 1.62 to 1.64 Å [SiO₄ tetrahedron, angles 101 to 116°]. O1, O2, O3 and O7 have 1 Si at 1.62 to 1.64 Å, 1 Ga at 1.82 to 1.85 Å (Si–O–Ga 131 to 145°) and 1 Ba at 2.66 to 2.93 Å. O4, O5 and O6 have 1 Si at 1.62 to 1.63 Å, 1 Ga at 1.81 to 1.83 Å (Si–O–Ga 127 to 147°) and 1 Ba at 3.01 to 3.32 Å. O8 has 1 Si at 1.64 Å, 1 Ga at 1.85 Å (Si–O–Ga 139°) and 2 Ba at 2.85 and 2.90 Å. The shortest Ga–Si distance is 3.08 Å, Ba–Si 3.60 Å, Ba–Ga 3.75 Å and Ga–Ga 3.91 Å.", "Formation energy: −2.785 eV per atom, from bcc Ba (space group Im-3m), α-Ga (space group Cmce), Si (space group Fd-3m) and O₂ molecules.", "Magnetism: no moments.", "r²SCAN had relaxed the crystal to 14.77 Å³ per atom.", "Band gap (B3LYP): 6.14 eV, indirect, from the zone-boundary point k = (1, 0, 0) to Γ. The least direct gap is 6.16 eV, at Γ. On this structure r²SCAN's gap is 4.68 eV, and its least direct gap is 4.70 eV. Here k is in the reciprocal axes of the conventional cell."]}, "run_times": {"this_calculation": ["The learned potential PET-MAD, first guess at the structure, which DFT may not use (52 atoms): 23 s on 4 vCPUs (AMD EPYC).", "r²SCAN single point, 3 runs (52 atoms): from 25 s (18 k-points, spin-polarised) to 40 s (54 k-points) on 16 vCPUs, summing to 90 s.", "r²SCAN single point (52 atoms, 9 k-points): 13 s on 4 vCPUs (AMD EPYC).", "r²SCAN relaxation (52 atoms, 18 k-points, 5 steps): 21 s on 16 vCPUs (Intel Xeon).", "B3LYP relaxation (52 atoms, 9 k-points, 5 steps): 2.3 min on 16 vCPUs (Intel Xeon).", "r²SCAN single point with band energies, 2 runs (52 atoms, 12 k-points): 19 s (bands at 19 k-points) and 68 s (bands at 59 k-points) on 16 vCPUs (Intel Xeon).", "B3LYP single point (52 atoms, 8 k-points): 22 s on 32 vCPUs (AMD EPYC).", "Together these used 1.7 vCPU-hours."]}}